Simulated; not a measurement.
{"what": "Modifying a surface, as before an etch: N replaced by 3 F, on bare β-Si₃N₄(10-10)", "coverage": "4 exchanges in the cell, which is 3.0 per nm², or 2/3 for each (1×1) cell of the unreconstructed face", "series": "The coverage changes, through 1, 2, 3, 4, 6 and 8 in the cell.", "method": "Plane-wave PAW DFT in our DFT code, with a smooth cutoff centred on 570 eV, a Γ-centred 2×2 mesh, a dipole correction, and Gaussian smearing of 0.02 eV, extrapolated to zero. Slabs and gases were relaxed in r²SCAN+rVV10. RPBE, rev-vdW-DF2 and HSE06 are single points on the r²SCAN+rVV10 structures and lattice, and of those only rev-vdW-DF2 has dispersion. The cell keeps the untreated lattice, so a modified layer can be strained. Energies have no zero-point, thermal or spin–orbit terms, and none is a barrier. Each slab's energy had a search for lower electronic states, spin-polarised ones included (a lighter one in HSE06). Each gas is the lowest of a few shapes, in each functional's own lowest spin, which needn't be the measured ground state.", "starting_surface": "H₁₂N₄₈Si₃₆, over 132.4 Å². The slab was cut from the bulk crystal, with six planes of Si. Its lowest layers are held at the bulk's places, and their cut bonds are capped with H. Its top was annealed with the learned potential PET-MAD-S 1.6, and r²SCAN+rVV10 then chose among several forms. This is the cleaved face, on which half of the threefold Si atoms have sunk towards a fourth N. It has states in the gap.", "search": "Basin hopping with short anneals, on the learned potentials PET-MAD-XS and PET-MAD-S (1.6), which have no spin, tried 13,461 structures, with the added atoms on the surface, in its bonds and beneath it. From the lowest, 200 more were tried on another learned potential. The lowest structures with other added elements were also tried here, first on a learned potential. The surface's own atoms could move, but none was added or lost beyond the exchange, which fixes only the net composition. A structure didn't count if a molecule had come off, if two like added atoms had bonded, if one lay among the held atoms, or if it stood over 6 Å above the starting top. DFT calculated 16 of them and relaxed 7, with PET-MAD-S choosing the optimiser's steps. The lowest in this cell needn't be the real surface's form, nor one that it can reach.", "known_errors": "This surface's values haven't been checked against measurements. On elemental metals, r²SCAN+rVV10 overbound 14 measured adatoms by a mean 12% of their bonds (0.41 eV), and RPBE erred by 5%. Against nine measured enthalpies of reactions among main-group gases, the bare electronic energies were off by a mean 2% (0.16 eV) in r²SCAN+rVV10, 8% in RPBE, 5% in rev-vdW-DF2 and 2% in HSE06. Against four of tungsten's fluorides, which also lack spin–orbit coupling, r²SCAN+rVV10 overbound by a mean 7% (0.9 eV). Removal energies haven't been checked against measurements, and aren't etch rates. They can jump by several eV between coverages, with how well the hole heals. Of about 1,600 whose remaining atoms another calculation also reached, a fifth were over 10% lower with the rest in its lowest known form. RPBE's removal energies can be far below the others'. In one test each on Si, TiN and HfO₂, relaxing the slabs in RPBE at its own volume raised them by 1, 5 and 19% (up to 0.65 eV), which closed under a fifth of that difference. A second search, twice as hard and from another seed, ended over 0.05 eV a cell above or below the first in 3 of 78 plain overlayers, and in 33 of 76 rebuilt layers. Those 33 differed by a median 3% of the mean reaction energy (0.04 eV), and four by over 10%. On the same structures and one k-point, VASP differed from our DFT code by a mean 0.7% in both 173 reaction energies (0.01 eV) and 100 removal energies (0.03 eV). Lower structures can still have been missed. A rebuilt layer's shift of levels depends on the structure that its search ended in, which all the methods share. In 76 such layers a second search moved it by a mean 22% (0.24 eV) in r²SCAN+rVV10, and by up to 2 eV, with a change of sign. It moved 78 plain overlayers' shifts by a mean 4%, and seven of those by 0.05 to 0.5 eV.", "lowest_structure_in_r²SCAN+rVV10": "Back bonds broken in the cell, besides those of the atoms that were exchanged: 3. Added atoms that lie beneath a neighbour: 2. Atoms other than H, N, O, S and halogens that lie over 1.2 Å from the starting places that they best match: 4 Si (up to 1.3 Å).", "reaction_energies_eV (negative is downhill)": [{"reaction": "N(surface) + 3 HF(g) → 3 F(surface) + NH₃(g)", "mean_from_the_starting_surface": {"r²SCAN+rVV10": -6.6, "RPBE": -5.51, "rev-vdW-DF2": -6.01, "HSE06": -6.1}, "methods_on_its_sign": "they agree", "mean_from_3_to_4_in_the_cell": {"r²SCAN+rVV10": -3.56, "RPBE": -2.24, "rev-vdW-DF2": -3.14, "HSE06": -2.82}}, {"reaction": "N(surface) + 3/2 F₂(g) → 3 F(surface) + 1/2 N₂(g)", "mean_from_the_starting_surface": {"r²SCAN+rVV10": -14.04, "RPBE": -12.8, "rev-vdW-DF2": -13.3, "HSE06": -13.72}, "methods_on_its_sign": "they agree"}], "taking_off_an_atom": {"about": "The energy to take one atom of the surface into the gas, alone or with ligands from within 5 Å. PET-MAD-S ranked up to 12 unlike atoms that have enough within that reach, mostly with only their own and the nearest others, and DFT relaxed what the easiest of those left behind. That had no further search, so each value is an upper bound on its reaction's energy in this cell. A lone atom was taken from a modified site. Bonds and moves are net changes, since a like atom can drop into the hole. Only these products were tried.", "from_this_surface": [{"leaves_as": "SiF₄(g)", "its_unpaired_electrons_in_r²SCAN+rVV10": 0, "energy_eV": {"r²SCAN+rVV10": 6.34, "RPBE": 4.71, "rev-vdW-DF2": 5.86, "HSE06": 5.74}, "methods_on_the_sign": "they agree", "bonds_cut": {"Si–N": 3, "Si–F": 3}, "net_bonds_gained_by_the_rest": {"Si–F": 1}, "its_ligands": "It had 1 of its 4 ligands, and took 3 from other atoms.", "atoms_tried": 10, "largest_move_of_the_rest_Å": 0.74}]}, "the_modified_layer": {"about": "All in r²SCAN+rVV10, as means over each group. For the surface's own atoms, two numbers are the values before and after the modification. Bonds are judged by distance. A back bond joins two of the starting surface's atoms, other than H and terminal groups, and counts as broken once it's 25% longer or another atom has gone into it. ICOHP (more negative for a stronger covalent bond, and not a bond energy) and the bond order ICOBI come from our DFT code's own, still provisional projection, and compare only between bonds of the same elements. Bader's charges are left out where their basins are in doubt. Löwdin's depend on the projection, and show only trends.", "added_atoms": [{"atoms": "8 F, bonded to 1 Si", "height_over_those_Å": 1.33, "Bader_charge_e": -0.86, "Löwdin_charge_e": -0.46, "F–Si": {"length_Å": 1.577, "ICOHP_eV": -9.01, "ICOBI": 0.67}}, {"atoms": "2 F, bonded to 1 Si, with at least one of those over 0.6 Å above it", "height_over_those_Å": -0.66, "Bader_charge_e": -0.91, "Löwdin_charge_e": -0.49, "F–Si": {"length_Å": 1.63, "ICOHP_eV": -7.65, "ICOBI": 0.53}}, {"atoms": "2 F, bonded to 2 Si", "height_over_those_Å": 0.73, "Bader_charge_e": -0.91, "Löwdin_charge_e": -0.4, "F–Si": {"length_Å": 1.805, "range_Å": [1.77, 1.84], "ICOHP_eV": -5.24, "ICOBI": 0.39}}], "lowest_and_highest_added_atom_over_the_starting_top_Å": [-2.09, 2.16], "mean_distance_to_the_nearest_like_added_atom_Å": {"F": 3.05}, "the_surface's_atoms": [{"atoms": "14 Si, bonded to 1 F of the added atoms", "rise_Å": 0.29, "Bader_charge_e": [3.15, 3.25], "change_of_Löwdin_charge_e": 0.16, "back_bonds_an_atom": {"before": 3.8, "kept": 3.0, "broken": 0.2, "lost_in_the_exchange": 0.6}, "kept_back_bonds": {"to": "N", "length_Å": [1.736, 1.721], "ICOHP_eV": [-8.02, -8.46], "ICOBI": [0.795, 0.827]}}], "broken_back_bonds_in_the_cell": 3}, "levels_eV": {"about": "The edges are the highest filled and lowest empty levels on the mesh, from the vacuum over the top face. The whole slab's are often states of its untreated back, so the upper half's take only levels with a third or more of their weight above about the starting slab's middle, and can jump by 1 eV or more as a level crosses that share. They are a thin slab's, which may be surface states, and aren't the bulk's ionisation energy or electron affinity.", "edges": {"r²SCAN+rVV10": {"before": {"whole_slab": [-5.14, -3.24], "upper_half": [-5.14, -3.24]}, "after": {"whole_slab": [-6.97, -2.79], "upper_half": [-6.97, -2.73]}}, "HSE06": {"before": {"whole_slab": [-5.7, -2.94], "upper_half": [-5.7, -2.94]}, "after": {"whole_slab": [-7.62, -2.81], "upper_half": [-7.62, -2.54]}}}, "rise_of_the_vacuum_level_over_the_held_atoms'_potential": {"r²SCAN+rVV10": 0.78, "RPBE": 0.78, "rev-vdW-DF2": 0.75, "HSE06": 0.85}}, "other_structures": {"others_that_r²SCAN+rVV10_relaxed_to_within_0.01_to_0.2_eV_a_cell": 3}, "structure": {"about": "Relaxed in r²SCAN+rVV10, in Cartesian Å, and without its 12 deepest atoms.", "cell": [[11.558, 0.0, 0.0], [-1.572, 11.451, 0.0], [0.0, 0.0, 26.0]], "added": ["F 9.84 1.35 10.54", "F 7.67 3.24 10.53", "F -1.00 10.87 10.53", "F 5.44 5.25 10.53", "F 3.36 7.16 10.41", "F 1.18 9.05 10.41", "F 9.16 7.33 8.32", "F 2.13 3.39 8.32", "F 4.06 1.46 8.17", "F 6.99 8.98 8.17", "F 11.09 0.45 6.29", "F 6.61 4.35 6.29"], "others": ["Si 9.99 1.54 8.98", "Si 7.84 3.42 8.98", "Si -0.91 11.09 8.98", "Si 5.64 5.37 8.98", "Si 3.45 7.29 8.84", "Si 1.29 9.17 8.84", "N 0.10 1.22 8.59", "N 7.29 5.03 8.59", "N 9.44 3.08 8.48", "N 0.73 10.79 8.44", "N 5.13 6.95 8.44", "N 4.72 10.92 8.35", "N 2.89 8.82 8.34", "N -0.26 5.21 8.32", "N 6.77 2.26 8.21", "N 8.97 0.34 8.21", "N 9.60 9.90 8.21", "N 4.61 4.18 8.20", "N 2.43 6.10 8.14", "N 0.24 8.01 8.14", "Si 7.28 0.62 7.74", "Si 0.72 6.35 7.71", "Si 10.20 8.35 7.68", "Si 2.99 4.56 7.68", "Si 5.27 2.72 7.61", "Si 8.07 10.37 7.61", "Si 10.40 4.18 7.45", "Si 3.86 9.93 7.40", "Si 3.12 0.26 7.27", "Si 5.94 7.88 7.27", "Si 0.44 1.63 6.95", "Si 7.67 5.41 6.95", "N 2.03 1.23 6.38", "N 7.05 6.93 6.38", "N 2.68 10.81 6.38", "N 4.89 8.87 6.38", "N -0.19 3.09 6.38", "N 9.20 4.98 6.38", "N 4.99 2.42 5.96", "N 7.80 10.05 5.96", "N 10.05 8.23 5.96", "N 2.88 4.40 5.96", "N 7.28 0.62 5.95", "N 0.70 6.34 5.93", "Si 6.14 1.52 5.00", "Si 6.75 11.06 5.00", "Si 3.95 3.42 5.00", "Si 8.94 9.15 5.00", "Si -0.43 7.24 5.00", "Si 1.76 5.33 5.00", "Si 2.61 10.73 4.63", "Si 4.80 8.82 4.63", "Si 2.00 1.19 4.63", "Si 6.99 6.91 4.63", "Si 9.18 5.00 4.63", "Si -0.19 3.10 4.63", "N 3.16 9.15 4.18", "N 5.35 7.24 4.18", "N 0.97 11.05 4.18", "N 7.54 5.33 4.18", "N 9.72 3.42 4.18", "N 0.35 1.51 4.18", "N 7.06 2.57 3.98", "N 9.25 0.66 3.98", "N 4.87 4.48 3.98", "N 9.86 10.21 3.98", "N 0.49 8.30 3.98", "N 2.68 6.39 3.98", "N 5.23 0.48 3.96", "N 5.85 10.02 3.96", "N 3.04 2.39 3.96", "N 8.04 8.11 3.96", "N 10.23 6.20 3.96", "N 0.86 4.29 3.96", "Si 8.68 2.23 3.48", "Si 10.87 0.32 3.48", "Si 6.49 4.13 3.48", "Si -0.07 9.86 3.48", "Si 2.12 7.95 3.48", "Si 4.31 6.04 3.48"]}, "run_times": ["r²SCAN+rVV10 relaxation of the starting surface in our DFT code, with other functionals' single points (96 atoms): 328 s on 16 vCPUs (AMD EPYC).", "r²SCAN+rVV10 relaxations of a gas in our DFT code, with other functionals' single points, 5 runs (2 to 5 atoms): 56 to 1,851 s each on 8 vCPUs (AMD EPYC).", "relaxations with the treatment undone, on the learned potential PET-MAD-S (1.6): 193 s on 16 vCPUs (Intel Xeon).", "HSE06 single points in our DFT code, from r²SCAN+rVV10's states, 2 runs (96 to 104 atoms): 635 to 1,127 s each on 32 vCPUs (AMD EPYC 9755, Intel Xeon).", "basin hopping on the learned potentials PET-MAD-XS and PET-MAD-S (1.6), 2 runs (104 atoms): 2,676 to 3,609 s each on 16 vCPUs (AMD EPYC).", "random changes to structures, with no calculation: 9 s on 4 vCPUs (Intel Xeon).", "relaxations with a learned potential, and not DFT, 4 runs (104 atoms): 1 to 32 s each on one shared H100.", "r²SCAN+rVV10 relaxations of a coverage's candidates in our DFT code, with other functionals' single points (104 atoms): 702 s on 16 vCPUs (AMD EPYC).", "r²SCAN+rVV10 relaxations of the surfaces that products leave behind, in our DFT code, with other functionals' single points (99 atoms): 443 s on 16 vCPUs (Intel Xeon)."]}